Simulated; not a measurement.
{"formula": "Y2Ga3Si", "space_group": "Pmm2", "property": "Bader charges", "method": {"name": "r²SCAN, with Bader's analysis of the density", "program": "our DFT code", "known_error": "In our tests on over 100 crystals, our DFT code's and VASP's mean charges of an element differed by 0.01 e in the median, and by about 0.3 e at most, in perchlorates, where our DFT code's match a calculation with all the electrons."}, "notes": ["Sites are numbered by element in the order of the structure's list, and are given only where an element's atoms differ by 0.05 e or more.", "A Bader charge is not an oxidation state: in a salt it's usually smaller, and in an alloy it also counts how the atoms share the space.", "Our own script averages the atoms' charges, and gives any maximum of the density on a bond between two like atoms of a non-metal or metalloid to those atoms.", "Electrons between the atoms, as in an electride, count as an atom's unless the density has a maximum there."], "structure": {"cell": {"a": 4.102, "b": 4.13, "c": 7.145}, "sites": [["Y", "1a", 0, 0, 0], ["Y", "1b", 0, 0.5, 0.4901], ["Ga", "1c", 0.5, 0, 0.3286], ["Ga", "1c", 0.5, 0, 0.664], ["Ga", "1d", 0.5, 0.5, 0.829], ["Si", "1d", 0.5, 0.5, 0.1605]], "relaxed_in": "r²SCAN", "starting_structure": "a calculated one from the Alexandria database"}, "values": {"mean_charges_e": {"Y": 1.61, "Ga": -0.74, "Si": -1.0}, "charges_of_unlike_sites_e": {"Ga1": -0.72, "Ga2": -0.78, "Ga3": -0.73}, "mean_basin_volumes_Å3": {"Y": 16.6, "Ga": 21.6, "Si": 23.2}}, "ground_state": {"method": "r²SCAN", "program": "our DFT code", "energy_above_hull_meV_per_atom": 0, "magnetic_order": "none"}, "run_times": {"this_property": ["Our DFT code, r²SCAN single point with Bader charges (6 atoms, 720 k-points): 30 s on 4 vCPUs (AMD EPYC)."]}}